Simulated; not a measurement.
{"formula": "Ba6Te3SeS2", "space_group": "C2/m", "property": "point defect", "of": {"defect": "F on Se's site"}, "method": {"name": "HSE06 supercell at one k-point, with the atoms held where r²SCAN+rVV10 left them after a search in PBEsol, and corrected for its size", "program": "VASP 6.6.1, with our DFT code for the band gap and the permittivities, and pydefect 0.10.1 for the correction"}, "notes": ["Charges from +1 to −1 were calculated, in a supercell of 48 atoms whose images lie 12.6 Å apart. There, at one mean-value k-point, away from Γ, VASP relaxed ten defect structures with PBEsol, and then, with r²SCAN+rVV10, the best at each charge that the defect held. A relaxation stops, often at its first step in the second functional, once it is predicted to gain under 4 meV more in the first or 8 meV in the second, and that gain is counted. One that runs out of steps may have up to 50 meV left. The size correction (after Kumagai and Oba) uses a static permittivity of 12.1 to 12.3 by axis.", "Only the nearest neighbours are listed, so longer bonds may be left out.", "A shallow level's depth isn't the hybrid's own, since the model takes its mass and permittivity from the study in r²SCAN.", "The remaining notes are on the crystal's structure and ground state.", "The gap in r²SCAN+rVV10 is typically 20 to 30% too narrow, by our tests.", "With spin–orbit coupling a gap in r²SCAN+rVV10 is usually too narrow, so it needn't be nearer the real one than the gap without."], "caution": "Some of these results are doubtful; see the notes after them.", "values": {"host_band_gap_eV": 2.35, "stable_charges": [1, 0], "transition_levels": [{"charges": "+1/0", "above_valence_band_eV": 2.31, "below_conduction_band_eV": 0.04, "kind": "shallow donor"}]}, "structure": {"cell": {"a": 8.233, "b": 14.259, "c": 8.277, "beta": 109.37}, "sites": [["Ba", "4i", 0.2376, 0, 0.729], ["Ba", "8j", 0.246, 0.3306, 0.73], ["Te", "2a", 0, 0, 0], ["Te", "4g", 0, 0.3351, 0], ["Se", "2d", 0, 0.5, 0.5], ["S", "4h", 0, 0.167, 0.5]], "relaxed_in": "r²SCAN+rVV10", "starting_structure": "a calculated one from the Alexandria database"}, "ground_state": {"method": "r²SCAN+rVV10", "program": "our DFT code", "energy_above_hull_meV_per_atom": 26, "magnetic_order": "none"}, "notes_on_the_results": {"notes": ["VASP then ran HSE06 on two of the defect's structures and on the perfect cell, with the atoms held. Those are the states that were stable in r²SCAN or might become so, and the hybrid hasn't tested any other charge. The valence-band top is the perfect cell's highest level, moved by r²SCAN's step from its k-point to the true top, and the gap of 2.3 eV is HSE06's by our DFT code. These values leave out spin–orbit coupling, which narrows the ground state's gap by 0.23 eV.", "As the Fermi level rises through the gap, the defect's charge goes from +1 to 0. (+1/0) is shallow: no deeper state of its electron was found, and a hydrogen-like model with a calculated band mass of 0.39 free-electron masses binds it by roughly 0.036 eV. No negative state was found to be stable in the gap.", "Counting from the valence-band top, the study from r²SCAN+rVV10's energies, in the same gap, has (+1/0) shallow, about 0.036 eV from the conduction-band bottom by a hydrogen-like model.", "At a charge of +1, it has 3 Ba at 2.68 to 2.76 Å, where Se had 6 Ba at 3.32 Å (of which 3 Ba are now 4.12 to 4.25 Å away), and lies 1.0 Å off the site.", "In HSE06 some of the charge is in a band at a charge of 0, so that state is left out.", "At a charge of −1 the extra electrons spread widely from each of the search's usual starting structures that settled in PBEsol, whose conduction band lies too low. So three distorted starting structures were relaxed again at a k-point where that band lies 0.33 eV higher. None gave a settled structure with those electrons localised in the gap. A DX centre isn't ruled out.", "These further numbers aren't settled. A state at a charge of 0 isn't counted, since some of the charge is in a band. If it is counted, then by HSE06's own states, at +1 and 0, (+1/0) lies 0.05 eV inside the conduction band. The energy of so spread an electron depends on the cell. At its one k-point, the perfect crystal's lowest empty level lies 0.25 eV above the conduction-band bottom, and the electron gains up to 0.07 eV by exchange with itself."], "on_the_method": {"known_error": "Twenty donors' levels were 0.13 eV from measured ones on average, but the eight deeper than 0.1 eV were 0.3 off and the worst 1.2."}}, "run_times": {"this_property": ["Our DFT code, r²SCAN single point, 2 runs (12 atoms): 15 s (3×3×3 k-mesh) and 36 s (100 k-points) on 4 vCPUs (AMD EPYC).", "Our DFT code, r²SCAN single point with band energies, 3 runs (12 atoms, 3×3×3 k-mesh): from 11 s (bands at 47 k-points) to 21 s (bands at 75 k-points) on 16 vCPUs (AMD EPYC), summing to 43 s.", "Our DFT code, HSE06 single point with band energies (12 atoms, 3×3×3 k-mesh, bands at 3 k-points): 3.8 min on 16 vCPUs (Intel Xeon).", "Our DFT code, r²SCAN single point with band energies (12 atoms, 36 k-points, bands at 4 k-points): 29 s on 4 vCPUs (Intel Xeon).", "Our DFT code, r²SCAN DFPT Γ-point phonons, permittivity and Born charges with their ground state (12 atoms, 32 k-points, further k-points of its own for the field's response): 98 s on 16 vCPUs (Intel Xeon).", "pydefect, finite-size charge corrections, 9 runs: 2 to 3 s each on 4 vCPUs, summing to 21 s.", "Its runs, timed or not, include those on the perfect crystal, and the semilocal search for the defect's structures."]}}